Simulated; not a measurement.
{"series": "Cu in place of Al at the dislocations of AlSb", "what_changes": "the dislocation", "about": "These values are gathered from the members' own records, and the series may have further members that aren't given here. A pair of members is compared in the methods that have both. The methods disagree on it if two put it in opposite orders, each by more than any stated margin, and it's otherwise too close to tell if one is within that margin. Signs are counted likewise. A percentage is null where the mean size is within the margin. Agreement between methods doesn't show that they're right.", "quantities": [{"quantity": "the binding energy at the best place found, with the Fermi level at mid-gap unless a note says otherwise, in eV (positive for attraction)", "methods_and_checks": ["Plane-wave PAW DFT, on periodic arrays of dislocations 1 to 4 nm apart. r²SCAN relaxed the structures, and the other methods are single points. This kind of calculation missed its small check against measurements. In Si, r²SCAN binds neutral O 44% and neutral B 90% more strongly than measured, and neutral Au 53% more weakly, though measurements average over sites. A weaker check of sites, mostly against images of nitride alloys, passed with 9 of 10: in eight cases in GaN, AlN and diamond (four from one experiment) r²SCAN puts the solute on the observed side of the core, as its size alone would, and in GaN it picks the dislocation that gathers more Al, but not the one that gathers more Mg. Binding energies in other hosts, and the charge levels, are unchecked."], "members": [{"member": "30° Shockley partial (Al core)", "note": "Its charge is 0 at the core and −2 in the perfect crystal.", "r²SCAN": 0.28, "HSE06": 0.33, "dielectric-dependent r²SCAN hybrid": 0.31}, {"member": "30° Shockley partial (Sb core)", "note": "Its charge is −2 at the core and −2 in the perfect crystal. Its record lists doubts."}, {"member": "90° Shockley partial (Al core; double period)", "note": "Its charge is 0 at the core and −2 in the perfect crystal.", "r²SCAN": 0.44, "HSE06": 0.49, "dielectric-dependent r²SCAN hybrid": 0.47}, {"member": "90° Shockley partial (Sb core; double period)", "note": "Its charge is −2 at the core and −2 in the perfect crystal. Its Fermi level is 40% of the way up the gap. Its record lists doubts."}]}]}